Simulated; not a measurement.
{"formula": "Ca2MgSbAs", "space_group": "Cmc2_1", "property": "Raman spectrum", "method": {"name": "harmonic modes at Γ, from force constants by displacements in r²SCAN+rVV10, and Born charges and Raman tensors by perturbation theory in r²SCAN, with Placzek's formula for a powder's areas at 532 nm and 300 K, off resonance", "program": "The DFT code, with our own scripts for the modes, their symmetries and their areas", "known_error": "In our tests on 40 insulators, half of 110 measured Raman lines were met within 1.4%, and nine in ten within 7%; the line of largest area was the one that is measured strongest in 8 of 10 crystals (whose spectra we took from memory), and no efficiency was set against a measured one."}, "notes": ["Strongest means of largest area. Widths aren't calculated, and a narrow line may stand taller.", "Only a few kinds of bond are examined in naming a mode's motion, so it may also stretch others.", "Stability away from Γ wasn't calculated.", "The values leave out spin–orbit coupling.", "The remaining notes are on the crystal's structure and ground state.", "The gap in r²SCAN+rVV10 is typically 20 to 30% too narrow, by our tests.", "With spin–orbit coupling a gap in r²SCAN+rVV10 is usually too narrow, so it needn't be nearer the real one than the gap without."], "caution": "Some of these results are doubtful; see the notes after them.", "structure": {"cell": {"a": 4.403, "b": 16.458, "c": 7.62}, "sites": [["Ca", "4a", 0, 0.0389, 0], ["Ca", "4a", 0, 0.2107, 0.368], ["Mg", "4a", 0, 0.4003, 0.1655], ["Sb", "4a", 0, 0.4319, 0.7937], ["As", "4a", 0, 0.1758, 0.7544]], "relaxed_in": "r²SCAN+rVV10", "starting_structure": "a calculated one from the Open Quantum Materials Database"}, "values": {"lines_allowed_by_symmetry": 27, "strongest_line_cm-1": 136, "strongest_line_percent_of_area": 17, "strongest_line_efficiency_1e-9_per_cm_per_sr": 510, "total_efficiency_1e-9_per_cm_per_sr": 3100, "lines": [{"frequency_cm-1": 65, "symmetry": "A1", "area_percent_of_strongest": 58, "kinetic_energy_and_motion": "Sb 53%, As 23%, Ca 20%"}, {"frequency_cm-1": 93, "symmetry": "A2", "area_percent_of_strongest": 1, "kinetic_energy_and_motion": "Sb 71%"}, {"frequency_cm-1": 94, "symmetry": "B2", "area_percent_of_strongest": 1, "kinetic_energy_and_motion": "As 44%, Sb 33%, Ca 17%"}, {"frequency_cm-1": 105, "symmetry": "A1", "area_percent_of_strongest": 38, "kinetic_energy_and_motion": "As 48%, Sb 30%, Ca 18%"}, {"frequency_cm-1": 105, "symmetry": "B1", "area_percent_of_strongest": 5, "kinetic_energy_and_motion": "Sb 43%, As 35%, Ca 18%"}, {"frequency_cm-1": 110, "symmetry": "A2", "area_percent_of_strongest": 27, "kinetic_energy_and_motion": "As 61%, Sb 22%"}, {"frequency_cm-1": 118, "symmetry": "B2", "area_percent_of_strongest": "<1", "kinetic_energy_and_motion": "Sb 51%, As 30%, Ca 16%"}, {"frequency_cm-1": 122, "symmetry": "A1", "area_percent_of_strongest": 61, "kinetic_energy_and_motion": "Ca 70%, As 21%"}, {"frequency_cm-1": 135, "symmetry": "B2", "area_percent_of_strongest": 32, "kinetic_energy_and_motion": "Ca 50%, As 36%"}, {"frequency_cm-1": 136, "symmetry": "A1", "area_percent_of_strongest": 100, "kinetic_energy_and_motion": "Sb 43%, Ca 30%, As 21%"}, {"frequency_cm-1": 144, "symmetry": "B2", "area_percent_of_strongest": 13, "kinetic_energy_and_motion": "Sb 52%, Ca 34%"}, {"frequency_cm-1": 151, "symmetry": "A2", "area_percent_of_strongest": 7, "kinetic_energy_and_motion": "Ca 81%"}, {"frequency_cm-1": 154, "symmetry": "B1", "area_percent_of_strongest": 3, "kinetic_energy_and_motion": "Ca 78%"}, {"frequency_cm-1": 167, "symmetry": "A2", "area_percent_of_strongest": 2, "kinetic_energy_and_motion": "Ca 99%"}, {"frequency_cm-1": 169, "symmetry": "A1", "area_percent_of_strongest": 9, "kinetic_energy_and_motion": "Ca 69%, As 23%"}, {"frequency_cm-1": 178, "symmetry": "A1", "area_percent_of_strongest": 59, "kinetic_energy_and_motion": "Ca 74%, As 17%"}, {"frequency_cm-1": 180, "symmetry": "B2", "area_percent_of_strongest": 13, "kinetic_energy_and_motion": "Ca 52%, Mg 37%"}, {"frequency_cm-1": 183, "symmetry": "B2", "area_percent_of_strongest": 6, "kinetic_energy_and_motion": "Ca 58%, As 37%"}, {"frequency_cm-1": 185, "symmetry": "B1", "area_percent_of_strongest": 11, "kinetic_energy_and_motion": "Ca 75%"}, {"frequency_cm-1": 186, "symmetry": "A1", "area_percent_of_strongest": 44, "kinetic_energy_and_motion": "Ca 71%"}, {"frequency_cm-1": 206, "symmetry": "B2", "area_percent_of_strongest": 15, "kinetic_energy_and_motion": "Ca 84%"}, {"frequency_cm-1": 211, "symmetry": "A1", "area_percent_of_strongest": 22, "kinetic_energy_and_motion": "Mg 82%"}, {"frequency_cm-1": 259, "symmetry": "B2", "area_percent_of_strongest": "<1", "kinetic_energy_and_motion": "Ca 50%, Mg 48%"}, {"frequency_cm-1": 277, "symmetry": "B2", "area_percent_of_strongest": 7, "kinetic_energy_and_motion": "Mg 83%"}, {"frequency_cm-1": 282, "symmetry": "A2", "area_percent_of_strongest": 13, "kinetic_energy_and_motion": "Mg 80%, As 19%; stretches Mg–As"}, {"frequency_cm-1": 282, "symmetry": "B1", "area_percent_of_strongest": 7, "kinetic_energy_and_motion": "Mg 79%, As 18%; stretches Mg–As"}, {"frequency_cm-1": 285, "symmetry": "A1", "area_percent_of_strongest": 45, "kinetic_energy_and_motion": "Mg 79%"}], "optical_modes_by_where_symmetry_allows_them": {"Raman": "5A2", "Raman and infrared": "9A1 + 4B1 + 9B2"}, "mean_electronic_permittivity": 8.41}, "ground_state": {"method": "r²SCAN+rVV10", "program": "dft", "energy_above_hull_meV_per_atom": 11, "magnetic_order": "none"}, "notes_on_the_results": {"notes": ["A spectrum might not resolve the strongest and the line at 135.4 cm⁻¹. As one line, they would have an efficiency of 672 × 10⁻⁹ per cm and steradian, but only vibrations that symmetry makes equal count as one line here.", "In the vibration at 136 cm⁻¹, with the largest move of an atom taken as 0.1 Å, the first-order changes of length include +0.03 to +0.07 Å for Mg–Sb (2.88 to 2.93 Å long, and changing most at 2.93), −0.02 to +0.05 Å for Ca–As (2.93 to 3.01 Å long, and changing most at 3.00) and −0.11 to +0.03 Å for Ca–Sb (3.18 to 3.27 Å long, and changing most at 3.27).", "For the three strongest lines, the sites with at least 15% of the kinetic energy are: Sb (43%), Ca2 (29%) and As (21%) in the A1 line at 136 cm⁻¹; Ca1 (39%), Ca2 (31%) and As (21%) in the A1 line at 122 cm⁻¹; Ca2 (73%) and As (17%) in the A1 line at 178 cm⁻¹. An element's sites are numbered in the structure's order.", "With a least direct gap of only 1.51 eV in r²SCAN+rVV10, the Raman strengths are rough, and in our test a gap of 1.2 eV gave ZnO the wrong strongest line. They grow fast as a gap narrows, so any error in the gap shows in them, and a laser of 2.33 eV that is near the real gap, or above it, gives other strengths, by resonance.", "Polar modes are given at their transverse frequencies, with only the Raman area that is scattered within about 15 cm⁻¹ of those. Their longitudinal and oblique waves scatter at other frequencies, up to 303 cm⁻¹, and are left out of the lines, the total and the shares."]}, "run_times": {"this_property": ["r²SCAN+rVV10 finite-difference Γ-point phonons with their ground state (10 atoms, 48 k-points): 99 s on 16 vCPUs (Intel Xeon).", "r²SCAN DFPT permittivity and Born charges with their ground state (10 atoms, 48 k-points, 162-point k-mesh for the density and further k-points of its own for the field's response): 82 s on 16 vCPUs (AMD EPYC).", "r²SCAN DFPT Raman tensors and χ⁽²⁾ with their ground state (10 atoms, 75 k-points, 600-point k-mesh for the density and further k-points of its own for the field's response): 7.1 min on 16 vCPUs (Intel Xeon).", "Together these used 2.7 vCPU-hours."]}}